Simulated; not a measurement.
{"formula": "Na2CrF5", "space_group": "C2/c", "property": "magnetic ground state among collinear orders", "method": {"name": "r²SCAN+U (U = 1 eV on Cr)", "program": "dft", "known_error": "On oxides and halides with a U in our tests, it told rightly whether a magnet has a net moment or is an antiferromagnet in 158 of 184, missed measured ordered moments by 0.3 μB on average, and gave an order to 10 of 11 that really have none. Its competing phases and elements may have used any of our builds. Put on one zero, their energies agreed within 0.13 meV per atom in nine of ten, but about one magnetic run in fifty ended in another state."}, "notes": ["The moments are spins alone, and a site's is that within a sphere whose radius is about 0.4 of its atom's shortest bond.", "In our tests on five chlorides and bromides, the gap in r²SCAN with a U was up to 1.5 eV too narrow. We have tested no fluoride, whose gap may be several eV too narrow."], "caution": "Some of these results are doubtful; see the notes after them.", "structure": {"cell": {"a": 11.537, "b": 5.381, "c": 7.292, "beta": 113.45}, "sites": [["Na", "8f", 0.1424, 0.5025, 0.266], ["Cr", "4a", 0, 0, 0], ["F", "4e", 0, 0.8591, 0.25], ["F", "8f", 0.0724, 0.3039, 0.4664], ["F", "8f", 0.1628, 0.1402, 0.1329]], "relaxed_in": "r²SCAN+U (U = 1 eV on Cr)", "starting_structure": "a calculated one from the Alexandria database"}, "values": {"magnetic_order": "ferromagnetic", "kind_of_order_is_decided_in_this_method": false, "net_moment_μB_per_formula_unit": 3.0, "magnetisation_T": 0.34, "site_moments_μB": {"Cr": 2.4}, "list_of_orders": [{"order": "parallel spins", "energy_meV_per_magnetic_atom": 0}, {"order": "spins opposed in none of the Cr–Cr pairs at 3.65 Å, none at 5.38 Å, all at 6.09 Å and all at 6.37 Å", "energy_meV_per_magnetic_atom": 0.0}, {"order": "spins opposed in none of the Cr–Cr pairs at 3.65 Å, all at 5.38 Å, half at 6.09 Å and half at 6.37 Å", "energy_meV_per_magnetic_atom": 0.0}, {"order": "spins opposed in half of the Cr–Cr pairs at 3.65 Å, none at 5.38 Å, half at 6.09 Å and none at 6.37 Å", "energy_meV_per_magnetic_atom": 0.8}, {"order": "spins opposed in all of the Cr–Cr pairs at 3.65 Å, all at 5.38 Å, half at 6.09 Å and half at 6.37 Å", "energy_meV_per_magnetic_atom": 1.6}]}, "ground_state": {"method": "r²SCAN+U", "program": "dft", "energy_above_hull_meV_per_atom": 16}, "notes_on_the_results": {"notes": ["By their coarse meshes of k-points, the list's energies can be several meV off.", "The magnetic order is undecided, since the lowest states are too close to rank with confidence. One of them has opposed spins and no net moment, and the values are for another.", "This is the lowest state found from ten collinear starts. The list's distances and energies, per Cr, are from rougher runs with fewer k-points, on the structure relaxed from parallel spins. With the full k-points, and relaxed only where that promised a gain, the best other state lies within 0.1 meV per Cr of it. In the rougher runs, an opposed order at +1.6 meV per Cr has a gap in r²SCAN+U that is 0.35 eV wider than parallel spins'. The list leaves out further states, from +0.8 up."]}}